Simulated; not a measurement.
{"formula": "NbPd12Al3", "space_group": "P4/mmm", "property": "optical response and colour of a metal", "method": {"name": "r²SCAN", "program": "dft", "known_error": "In our tests on 21 metals, its reflectance near 633 nm missed the measured one by 4 percentage points in the median, but by 19 to 28 in copper, TiN and AuAl₂, and in an earlier test by 38 in VN."}, "notes": ["The spectrum is that of independent particles, without local fields or spin–orbit coupling. The free electrons' damping isn't calculated, but taken as 0.1 eV. The transitions between bands are smeared by 0.1 eV, and their lifetimes, which would smooth peaks and dips, are left out.", "A reflectance is a flat surface's at normal incidence, and the colour is that of its mirror reflection in daylight. They and ε are means over polarisations. The film is free-standing and has that mean ε, and the sunlight is AM1.5G. The sphere is far smaller than the wavelength, and a value for a range is a mean over photon energy.", "The lowest plasmon is taken as the first energy at which ε₁ rises through zero with an ε₂ under 2, or under 5 if that zero is sharp."], "structure": {"cell": {"a": 3.898, "c": 15.495}, "sites": [["Nb", "1a", 0, 0, 0], ["Pd", "1c", 0.5, 0.5, 0], ["Pd", "1d", 0.5, 0.5, 0.5], ["Pd", "2h", 0.5, 0.5, 0.2503], ["Pd", "4i", 0, 0.5, 0.1253], ["Pd", "4i", 0, 0.5, 0.3757], ["Al", "1b", 0, 0, 0.5], ["Al", "2g", 0, 0, 0.2583]], "relaxed_in": "r²SCAN", "starting_structure": "a guess, made by putting other elements into a known structure and scaling its cell"}, "values": {"unscreened_plasma_energy_of_free_electrons_eV": 3.36, "least_unscreened_plasma_energy_over_polarisations_eV": 2.41, "polarisation_of_plasmon_and_onset": "across c", "lowest_plasmon_eV": null, "interband_onset_eV": null, "reflectance_percent": {"450 nm": 58, "550 nm": 64, "633 nm": 64, "650 nm": 64}, "permittivity_at_633_nm": {"ε1": -3.3, "ε2": 37}, "interband_ε2": {"0.5 eV": 53, "0.75 eV": 39, "1 eV": 34, "1.25 eV": 36, "1.5 eV": 39, "2 eV": 35, "3 eV": 17, "5 eV": 5.7}, "plasmonic_quality_−ε1/ε2_at_633_nm": 0.09, "colour_CIELAB": {"L*": 84, "a*": -1, "b*": 4, "C*": 4}, "sunlight_absorbed_by_an_opaque_piece_percent": 38, "daylight_through_a_10_nm_film_percent": 14, "width_of_hyperbolic_range_eV": 0.0, "absorption_of_a_small_sphere_in_water_um2_per_um3": {"400 to 700 nm": 12, "700 to 1350 nm": 3.2}, "mean_interband_ε2_from_800_to_2500_nm": 39}, "ground_state": {"method": "r²SCAN", "program": "dft", "energy_above_hull_meV_per_atom": 21, "magnetic_order": "none"}, "notes_on_the_results": {"notes": ["The free electrons' plasma energy is 3.36 eV (3.7 across c and 2.4 along c). The plasmon is given for light polarised across c, where the crystal conducts best. That polarisation's ε₁ first rises through zero at 0.69 eV, but with an ε₂ of 36 that is too damped to count as a plasmon. That polarisation has no plasmon up to 24 eV.", "Up to 8 eV, the mean ε₂ of the transitions between bands has a local peak of 41 at 1.6 eV. For light polarised across c, the ε₂ of the transitions between bands is already over 1 at 0.3 eV, the lowest energy that is looked at, so no onset is given.", "At 633 nm, depending on the polarisation, it reflects 65% across c and 63% along c, a contrast of 2 points.", "The absorption of a small sphere of it in water has no strong, clear peak between 0.5 and 5 eV, but rises to 91 μm² per μm³ by 5 eV. The sphere's plasmon needs ε₁ near −3.5 and a small ε₂.", "From 0.3 eV, the lowest energy that is looked at, to 0.69 eV, ε₁ is negative for one polarisation and positive for another. But to count as hyperbolic it has to be larger in size than ε₂ in both, and no such range is 0.05 eV wide. Within that stretch it comes nearest at 0.40 eV, where ε is −43 + 66i across c and 29 + 83i along c."]}, "run_times": {"this_property": ["r²SCAN single point with independent-particle optics (16 atoms, 256 k-points, 128-point k-mesh for the optics, 258 bands, k·p interpolation between the k-points): 4.5 min on 4 vCPUs (Intel Xeon)."]}}